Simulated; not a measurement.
{"formula": "Zr2Mn12P7", "space_group": "P-6", "property": "orbital make-up of the electronic states", "method": {"name": "r²SCAN, with Löwdin's projections of the states", "program": "our DFT code", "known_error": "In our tests on 61 crystals, our DFT code and VASP agreed within 0.05 eV on a centre and 1 point on a share nine times in ten, but another choice of orbitals often changes a share by 10 to 60% of itself, and typically moves a centre by 0.1 eV, or by 0.3 for an early metal's d and 0.7 for a metal's p."}, "notes": ["Our DFT code projects the states on free atoms' orbitals, made orthogonal by Löwdin's method, and our own script averages over energy, so counts and shares are approximate.", "A shell's centre is the mean energy of the middle 80% of its filled states, over all its element's atoms, and its marks are the means around their 10% and 90% points. Its count includes its share of the bonds, so a formally empty shell has one too.", "Energies are from the Fermi level, and states are counted down to −12 eV, or −17 for Zr 4d and P 3p. A shell may have gaps between its marks, so its centre is a mean and needn't be a level. Weight in a distant band can pull a mark far out, and the centre too.", "Densities of states are of both spins, and are converged to about 5%, except beside narrow peaks and in dips. Those at the Fermi level are averaged over about 0.1 eV, so beside a steep edge they take in its tail.", "The rest of the states lies in shells that aren't named, such as most elements' outer s, or in no orbital, as between the atoms. Most metals' empty p shells aren't projected on, so their neighbours' counts and shares take in part of that weight.", "The remaining notes are on the crystal's structure and ground state.", "r²SCAN can give a metal moments that are too large, or that the real one lacks, and can choose the wrong order.", "r²SCAN's large moments on Mn made several metals' volumes over 5% too large in our tests."], "caution": "The crystal's structure or ground state is in some doubt; see the notes after the results.", "values": {"filled_shells": {"Zr 4d": {"electrons_per_atom": 3.2, "centre_eV": -3.04, "lower_mark_eV": -8.1, "upper_mark_eV": -0.6}, "Mn 3d": {"electrons_per_atom": 5.8, "centre_eV": -2.62, "lower_mark_eV": -5.2, "upper_mark_eV": -0.8}, "P 3p": {"electrons_per_atom": 3.9, "centre_eV": -5.14, "lower_mark_eV": -7.0, "upper_mark_eV": -2.1}}, "states_at_the_fermi_level_per_eV_per_atom": 0.36, "mean_states_per_eV_per_atom_in_ranges_from_the_fermi_level": {"−1.5 to 0 eV": 0.71, "−0.3 to 0 eV": 0.48, "0 to 0.3 eV": 0.44, "0 to 1.5 eV": 0.64}, "shares_at_the_fermi_level_percent": {"Mn 3d": 74, "Zr 4d": 11, "P 3p": 8, "the rest": 7}, "states_at_the_fermi_level_per_eV_per_atom_of_its_element": {"Zr 4d": 0.41, "Mn 3d": 0.47, "P 3p": 0.088}}, "structure": {"cell": {"a": 9.447, "c": 3.554}, "sites": [["Zr", "1a", 0, 0, 0], ["Zr", "1d", "1/3", "2/3", 0.5], ["Mn", "3j", 0.0977, 0.3817, 0], ["Mn", "3j", 0.3882, 0.2204, 0], ["Mn", "3k", 0.055, 0.767, 0.5], ["Mn", "3k", 0.5327, 0.1024, 0.5], ["P", "1e", "2/3", "1/3", 0], ["P", "3j", 0.0891, 0.6223, 0], ["P", "3k", 0.2439, 0.0454, 0.5]], "relaxed_in": "r²SCAN", "starting_structure": "a calculated one from the Alexandria database"}, "ground_state": {"method": "r²SCAN", "program": "our DFT code", "energy_above_hull_meV_per_atom": 0, "magnetic_order": "antiferromagnetic"}, "notes_on_the_results": {"notes": ["Within 1.5 eV of the Fermi level the density of states, per eV and atom and averaged over about 0.1 eV, is highest (1.07) at the lower end of that range. Within 1.5 eV of the Fermi level it is lowest (0.36) at the Fermi level.", "The remaining notes are on the crystal's structure and ground state.", "A non-collinear magnetic order, of which none was calculated, is likely to be lower.", "In its magnetic order, a distortion strains the crystal by up to 0.2% and shifts atoms by up to 0.05 Å, which is averaged out in the structure that is given."]}, "run_times": {"this_property": ["Our DFT code, r²SCAN single point with density of states (42 atoms, 120 k-points, 532-point k-mesh for the density of states, spin-polarised): 12 min on 16 vCPUs (AMD EPYC)."]}}